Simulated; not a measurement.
{"step": "SiHF2* → SiF2* + H*", "face": "CsCl-type RuSi(110)", "about": "Part of a network of reactions for the thermal atomic layer deposition of RuSi on itself. The slab was cut from the crystal at rev-vdW-DF2's lattice (a = 2.931 Å), and is 6.3 Å thick, with its lowest 50% of atoms held and Ru and Si outermost. In rev-vdW-DF2 it had the lowest surface energy of 8 endings of 5 low-index faces that aren't polar, each in its smallest cell, at chemical potentials midway between those of the film's equilibria with its two neighbouring solids. In rev-vdW-DF2's tests of this slab with Cl, CO and an adatom, a finer k-mesh than the energies' moved an energy of adsorption by up to 0.03 eV (1.5%), a wider cell (where the site was the same) by 0.02 eV (1.1%), and more held layers by 0.04 eV (2.2%), where the percentages are of those energies' mean size. The film is taken to be this form of the crystal, though it may grow in another, or be amorphous.", "method": "Plane-wave PAW DFT in our DFT code. rev-vdW-DF2 made the structures and vibrations, from starts that learned potentials proposed, and r²SCAN+rVV10, optB88-vdW and RPBE are single points on those structures. optB88-vdW is close kin to rev-vdW-DF2, so their agreement shows little, and RPBE has no dispersion, so it binds large fragments too weakly. A star marks what is adsorbed. Each fragment is alone in its cell on a clean face, where a film that grows is crowded and rough. Energies are electronic, with no zero-point energy unless they say so. The slab is Ru32Si32, with its lowest 32 atoms held, in a cell of 0.97 nm² by 22.5 Å, with a dipole correction. Its k-mesh is 2×2 shifted for structures and 3×3 for energies, which are extrapolated from a Gaussian smearing of 0.2 eV. Each energy had a search for lower electronic states. rev-vdW-DF2's also tested for a magnet, and the other methods have spin only where it found one. Wavenumbers are with the slab held still, so by the reduced mass the stretch of a bond to one of its atoms is too low, by up to about half where that atom is much the lighter. Reactants and products are each at their lowest found, and apart, from runs that aren't among those timed here. Atoms count as bonded within 1.22 times the sum of their covalent radii plus 0.1 Å, and hollows of different stacking aren't told apart.", "search": "The learned potential PET-MAD began 18 scans and 40 guesses with the bonds half made, and refined the lowest, which it also tried at 24 other places. Another learned potential climbed from 32 copies of the lowest tops. DFT tried 1 of the lowest paths, and a lower one may exist. Moves between sites and conformers are taken to be faster than the step. One calculator jumped between all these structures, which is the likely cause of any warning on its trajectory's energy.", "known_errors": ["Against 15 barriers of small molecules on Ru, Rh, Ir and NiAl, derived from measurements (three are those of functionals that match molecular beams, one of them RPBE), the mean absolute error was 0.41 eV (46% of the mean size) in rev-vdW-DF2, 0.50 (55%) in r²SCAN+rVV10, 0.35 (39%) in optB88-vdW and 0.16 (18%) in RPBE. On average rev-vdW-DF2 put the 7 from the gas 0.56 eV (77%) too low, the 5 splittings on the surface 0.29 eV (31%) too low and the 3 recombinations 0.28 eV (22%) too high. In rev-vdW-DF2, 29 differences between them of over 0.2 eV (0.87 on average) were 58% off, and 86% had the right sign. So rev-vdW-DF2 missed our pass mark (0.2 eV and 25%, with differences under 50% off and 85% right in sign). RPBE met it. Trends between faces are barely tested. No measured case had a halogen, a precursor or a large ligand, or was on Mo or a silicide.", "A random 162 steps were searched again on PET-MAD alone, about three times as hard and from another seed. In rev-vdW-DF2 its top was over 0.1 eV lower (about 14% of a typical barrier) in 24, and that much higher in 11. Only 10 of the lower ones were converged saddles that lead to the products, and those were at most 0.5 eV lower.", "As a test of the program alone, VASP made r²SCAN+rVV10 single points on the same structures for 1099 steps of smaller fragments without spin. Its barriers differed from our DFT code's by a mean 0.004 eV (0.6% of their mean size), and by at most 0.03."], "outcome": "The top is a saddle that was converged on DFT's forces, with a negative curvature along its mode. DFT relaxations from its two sides gave the structures before and after it. Those could stop at 0.05 eV/Å, so either may be a shelf and no true minimum.", "top_above_the_reactants_eV": {"rev-vdW-DF2": 0.47, "r²SCAN+rVV10": 0.59, "optB88-vdW": 0.5, "RPBE": 0.52, "range": "0.12 eV, 23% of their mean size (0.12 eV without RPBE)"}, "reaction_energy_eV": {"rev-vdW-DF2": 0.17, "r²SCAN+rVV10": 0.24, "optB88-vdW": 0.17, "RPBE": 0.2, "range": "0.07 eV, 36% of their mean size (0.07 eV without RPBE)", "signs": "agree"}, "rates": {"about": "By transition-state theory, at kT/h over the highest in free energy of the top and the two sides, with no tunnelling, diffusion or count of equivalent paths. Where two fragments meet, a constant is per site, and is to be multiplied by both coverages. The adsorbate's atoms vibrate harmonically on a rigid slab, with imaginary modes and those under 50 cm⁻¹ raised to that, which understates the entropy of what is loosely bound.", "°C": [200, 300, 400], "forward": {"rev-vdW-DF2_zero_point_change_to_the_top_eV": -0.09, "rev-vdW-DF2_prefactor_over_the_top_at_300_°C_per_s": "2.3e+13", "log10_rate_constant_per_s": {"rev-vdW-DF2": [9.2, 10.0, 10.6], "r²SCAN+rVV10": [7.9, 8.9, 9.7], "optB88-vdW": [8.9, 9.7, 10.4], "RPBE": [8.6, 9.5, 10.1], "range": [1.3, 1.1, 0.9], "range_without_RPBE": [1.3, 1.1, 0.9]}}, "backward": {"rev-vdW-DF2_zero_point_change_to_the_top_eV": -0.05, "rev-vdW-DF2_prefactor_over_the_top_at_300_°C_per_s": "8.5e+12", "log10_rate_constant_per_s": {"rev-vdW-DF2": [10.2, 10.7, 11.1], "r²SCAN+rVV10": [9.7, 10.3, 10.7], "optB88-vdW": [9.9, 10.5, 10.9], "RPBE": [9.9, 10.5, 10.9], "range": [0.5, 0.4, 0.4], "range_without_RPBE": [0.5, 0.4, 0.4]}}}, "in_rev-vdW-DF2": {"apart": {"SiHF2*": "Si to 2 Ru; H to 1 Ru", "SiF2*": "Si to 2 Ru and 2 Si", "H*": "H to 1 Ru"}, "along_the_path": {"before": {"eV_against_the_top_on_the_structures_mesh": -0.44, "parting_Si2–H3_Å": 1.8, "bonded": "Si to 2 Ru; H to 1 Ru"}, "top": {"eV_against_the_top_on_the_structures_mesh": 0.0, "parting_Si2–H3_Å": 3.47, "bonded": "Si to 2 Ru and 2 Si; H to 1 Ru"}, "after": {"eV_against_the_top_on_the_structures_mesh": -0.22, "parting_Si2–H3_Å": 4.49, "bonded": "Si to 2 Ru and 2 Si; H to 1 Ru"}}, "at_the_top": {"bonds_to_the_slab_Å": {"Si2–Ru(s)": [2.38, 2.45], "Si2–Si(s)": [2.91, 2.91], "H3–Ru(s)": [1.7]}, "own_bonds_Å": {"F1–Si2": 1.61, "Si2–F4": 1.61}, "bader_charge_e": 0.05, "bader_charges_e": {"F1": -0.86, "Si2": 1.91, "H3": -0.15, "F4": -0.86}, "work_function_eV": {"clean": 5.14, "with_it": 5.64}, "d_band_centre_of_the_bonded_atoms_when_clean_eV": -1.33, "largest_move_of_a_slab_atom_Å": 0.14, "wavenumbers_cm-1": "464i 64 89 103 171 199 219 247 366 813 838 1555", "structure_Å": "F1 0.00 0.00 2.91; Si2 0.99 -0.77 1.89; H3 2.95 2.02 1.26; F4 2.04 -1.43 2.91; Si(s) -0.67 0.59 -0.08; Si(s) 2.82 -1.88 -0.08; Ru(s) 1.88 0.50 -0.02; Ru(s) 0.21 -1.87 -0.07; Ru(s) 3.54 2.84 -0.10"}}, "run_times": ["a search for a fragment's poses with the learned potential PET-MAD (68 atoms): 476 s on 16 vCPUs (Intel Xeon).", "a search for a step's saddles with the learned potential PET-MAD (68 atoms): 1,295 s on 16 vCPUs (Intel Xeon).", "rev-vdW-DF2 search for a saddle and its ends in our DFT code, with the learned potential PET-MAD choosing the steps, 2 runs (68 atoms): 71 to 295 s each on 16 vCPUs (AMD EPYC).", "rev-vdW-DF2 relaxation of a slab in our DFT code (64 atoms): 22 s on 16 vCPUs (AMD EPYC).", "rev-vdW-DF2 single point on a slab in our DFT code, with a search for lower electronic states, 3 runs (64 to 68 atoms): 13 to 801 s each on 16 vCPUs (AMD EPYC, Intel Xeon).", "r²SCAN+rVV10 single point on a slab in our DFT code, with a search for lower electronic states, 2 runs (64 to 68 atoms): 57 to 142 s each on 16 vCPUs (AMD EPYC, Intel Xeon).", "optB88-vdW single point on a slab in our DFT code, with a search for lower electronic states, 2 runs (64 to 68 atoms): 25 to 94 s each on 16 vCPUs (AMD EPYC, Intel Xeon).", "RPBE single point on a slab in our DFT code, with a search for lower electronic states, 2 runs (64 to 68 atoms): 15 to 31 s each on 16 vCPUs (AMD EPYC, Intel Xeon).", "searches for saddles and their ends with a learned potential, and not DFT (68 atoms): 14 s on one shared H100.", "rev-vdW-DF2 force constants of an adsorbate by finite differences in our DFT code (68 atoms): 245 s on 16 vCPUs (AMD EPYC)."]}